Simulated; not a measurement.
{"formula": "C22H16CoN14S2", "space_group": "P-1", "property": "refractive index and optical absorption", "method": {"name": "r²SCAN+rVV10 by independent particles, moved to HSE06's gap, without excitons, local fields, phonons or spin–orbit coupling", "program": "dft", "known_error": "We have no test on magnets, and in our tests on 54 other crystals with direct gaps over 1.2 eV, it missed the refractive index measured below the gap by 3% on average."}, "notes": ["HSE06 can open a false gap in a magnetic chalcogenide, pnictide or intermetallic compound of V, Cr, Fe, Co or Ni that is really a metal, or make a real gap far too wide: in one of our tests three times the measured one.", "The onsets share the error of HSE06's gap. In our tests on 44 magnetic insulators of 3d metals, HSE06 missed the measured gap, mostly an edge of absorption, by 0.7 eV on average, and was usually too wide.", "Coordinates of k are in the reciprocal axes of the conventional cell.", "The remaining notes are on the crystal's structure and ground state.", "Without a U, the gap in r²SCAN+rVV10 of a compound with moments on an open d shell can be several times too narrow.", "r²SCAN+rVV10 can choose the wrong magnetic order, or give one to a crystal that really has none."], "caution": "Some of these results are doubtful; see the notes after them.", "structure": {"cell": {"a": 6.929, "b": 9.441, "c": 9.761, "alpha": 90.39, "beta": 76.61, "gamma": 67.24}, "sites": [["Co", "1a", 0, 0, 0], ["C", "2i", 0.1004, 0.2203, 0.7786], ["C", "2i", 0.1223, 0.5882, 0.6772], ["C", "2i", 0.1661, 0.6679, 0.5631], ["C", "2i", 0.1953, 0.3649, 0.897], ["C", "2i", 0.1842, 0.4294, 0.6527], ["C", "2i", 0.2094, 0.9897, 0.2621], ["C", "2i", 0.2724, 0.5912, 0.4284], ["C", "2i", 0.2808, 0.3508, 0.5178], ["C", "2i", 0.3266, 0.4332, 0.4069], ["C", "2i", 0.3975, 0.7924, 0.7609], ["C", "2i", 0.4553, 0.4162, 0.1454], ["N", "2i", 0.102, 0.1727, 0.9046], ["N", "2i", 0.1132, 0.0093, 0.1746], ["N", "2i", 0.1637, 0.2639, 0.9798], ["N", "2i", 0.155, 0.3443, 0.7696], ["N", "2i", 0.2981, 0.8146, 0.8956], ["N", "2i", 0.3919, 0.6826, 0.9558], ["N", "2i", 0.4447, 0.3531, 0.2709], ["H", "2i", 0.0384, 0.6493, 0.7824], ["H", "2i", 0.0602, 0.1713, 0.6946], ["H", "2i", 0.1198, 0.7913, 0.5789], ["H", "2i", 0.2473, 0.4536, 0.9218], ["H", "2i", 0.3173, 0.6543, 0.3431], ["H", "2i", 0.3217, 0.2281, 0.4996], ["H", "2i", 0.3592, 0.8741, 0.6846], ["H", "2i", 0.3532, 0.5328, 0.1324], ["S", "2i", 0.3362, 0.9631, 0.387]], "relaxed_in": "r²SCAN+rVV10", "starting_structure": "a measured one from the Crystallography Open Database"}, "values": {"refractive_index_at_long_wavelengths": 1.79, "electronic_permittivity": 3.2, "refractive_index_at_589_nm": 1.82, "refractive_index_at_589_nm_by_polarisation": {"at 14° from a": 1.67, "at 18° from b": 1.81, "at 10° from c": 1.98}, "birefringence_at_long_wavelengths": 0.295, "birefringence_at_589_nm": 0.319, "abbe_number": 32, "onset_of_direct_absorption_at_1_per_μm_eV": 4.35, "onset_above_band_gap_eV": 0.89, "onset_of_direct_absorption_at_10_per_μm_eV": 4.56, "direct_absorption_at_589_nm_per_μm": 0, "efficiency_of_an_ideal_solar_cell_0.5_μm_thick_by_direct_absorption_percent": 0.1}, "ground_state": {"method": "r²SCAN+rVV10", "program": "dft", "energy_above_hull_meV_per_atom": 266, "magnetic_order": "ferromagnetic", "kind_of_order_is_decided_in_this_method": false}, "notes_on_the_results": {"notes": ["Every transition is moved up by 2.09 eV, which makes the least direct gap 3.53 eV, as in HSE06. The band gap in HSE06 is 3.46 eV, and without phonons nothing is absorbed between the two.", "The transition across r²SCAN+rVV10's least direct gap, at the zone-boundary point k = (0.5, 0, 0), is forbidden or nearly so: its Kane energy 2|p|²/m is under 0.01 eV. The first transition at that point whose mean Kane energy is 1 eV or more lies 3.00 eV higher.", "Direct absorption that is under 1 per μm, but can still matter in a thick piece, begins at the least direct gap of 3.53 eV.", "Some polarisation reaches 1 per μm at 4.32 eV, and at 4.50 eV all of them do, a spread of 0.18 eV. The first polarisation lies at 53° from a and the last at 26° from b, 85° apart.", "Up to 11 eV, the mean ε₂, smoothed, has 5 peaks, of which the lowest in energy and the most prominent are 0.87 at 4.6 eV, 5.6 at 6.7 eV, 4.9 at 8.2 eV and 1.5 at 9.9 eV.", "The shift exceeds the gap that it corrects, so the strength of the absorption near the edge is uncertain. Where that absorption is strong, the index is uncertain too, even at long wavelengths. In a magnet one shift for all transitions is crude, and those within an ion's own shell, which colour many such crystals, are missing. Local fields would lower the index and the absorption most for light polarised perpendicular to its chains.", "The remaining notes are on the crystal's structure and ground state.", "Its volume ends 5% smaller than in the measured structure from which it began. The calculation leaves out thermal and zero-point expansion.", "The magnetic order is undecided, since the lowest states are too close to rank with confidence.", "The gap depends on the order: in r²SCAN+rVV10 and on the same k-points, another state, with opposed spins and no net moment, has a gap that is 0.05 eV wider."]}, "run_times": {"this_property": ["HSE06 single point with band energies (55 atoms, 12 k-points, bands at 6 k-points, spin-polarised): 2.6 min on 16 vCPUs (AMD EPYC).", "r²SCAN+rVV10 single point with independent-particle optics, 2 runs (55 atoms, 90 k-points, spin-polarised): 3.8 min (1 k-point for the optics, 72 empty bands) and 80 min (141 empty bands) on 16 vCPUs (AMD EPYC).", "Together these used 23 vCPU-hours."]}}